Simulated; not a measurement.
{"formula": "Bi12SiO20", "space_group": "I23", "property": "relaxed structure and ground state", "method": {"name": "r²SCAN", "program": "VASP 6.6.1", "in_general": "The crystal is relaxed with density functional theory in VASP, a plane-wave PAW code, using r²SCAN, a meta-GGA functional, with spin. DFT starts from a learned potential's guess (PET-MAD or PET-OMat) where that lies near the starting structure, and from the starting structure too where the guess goes far. A few collinear magnetic orders are tried wherever a moment survives, and the relaxation keeps the starting symmetry unless such an order lowers it. All this is at 0 K, for perfectly ordered crystals, without zero-point energy, spin–orbit coupling, a Hubbard U or long-range dispersion forces. VASP gives the energies, forces and stresses, and our own optimiser moves the atoms and the cell, with the stress corrected for the finite cutoff.", "caveats": ["Spin–orbit coupling, which is left out, may narrow this gap. In our tests on 266 insulators with bismuth, pooled over methods from PBE and r²SCAN to hybrids and G₀W₀, it took 0.45 eV off the gap in the median, and up to 1.7."]}, "values": {"volume_Å3_per_atom": 15.85, "density_g_per_cm3": 9.07, "formation_energy_eV_per_atom": -1.466, "cohesive_energy_eV_per_atom": 4.13, "band_gap_eV": 2.9, "least_direct_gap_eV": 3.2, "magnetic_order": "none"}, "structure": {"cell": {"a": 10.151}, "sites": [["Bi", "24f", 0.016, 0.176, 0.3177], ["Si", "2a", 0, 0, 0], ["O", "8c", 0.1973, 0.1973, 0.1973], ["O", "8c", 0.4061, 0.4061, 0.4061], ["O", "24f", 0.0134, 0.3668, 0.7507]], "relaxed_in": "r²SCAN", "starting_structure": "a measured one from the Crystallography Open Database", "before_relaxation": {"space_group": "I23", "cell": {"a": 10.104}, "sites": [["Bi", "24f", 0.0159, 0.1757, 0.3173], ["Si", "2a", 0, 0, 0], ["O", "8c", 0.1965, 0.1965, 0.1965], ["O", "8c", 0.406, 0.406, 0.406], ["O", "24f", 0.0147, 0.3655, 0.7528]]}}, "measured": ["Measured at an unlisted temperature: a = 10.104 Å (Appl. Phys. A 74, S1016, 2002; COD 1533225). The relaxed volume is 1.4% larger. In the measured cell, the relaxed fractional coordinates put every atom within 0.03 Å of its measured place."], "notes_on_the_results": {"notes": ["Relaxed Bi₁₂SiO₂₀: space group I23, 33 atoms in the primitive cell, 15.85 Å³ per atom, 9.07 g/cm³", "Neighbours: Bi has 5 O (3 at 2.08 to 2.22 and 2 at 2.61 to 2.66 Å) [1 more O at 3.09 Å]. Si has 4 O at 1.65 Å [SiO₄ tetrahedron]. O1 has 3 Bi at 2.22 Å. O2 has 1 Si at 1.65 Å and 3 Bi at 2.66 Å. O3 has 3 Bi (1 at 2.08, 1 at 2.22 and 1 at 2.61 Å, the nearest two 120° apart). The shortest Bi–Bi distance is 3.59 Å and Bi–Si 3.69 Å.", "Formation energy: −1.466 eV per atom, from rhombohedral Bi (space group R-3m), Si (space group Fd-3m) and O₂ molecules.", "Magnetism: no moments survive from a start with parallel spins.", "Band gap (r²SCAN): 2.90 eV, indirect, from Γ to H. The least direct gap is 3.20 eV, at a point near k = (0.6, 0, 0). Spin–orbit coupling, which is left out, may narrow this gap. In our tests on 266 insulators with bismuth, pooled over methods from PBE and r²SCAN to hybrids and G₀W₀, it took 0.45 eV off the gap in the median, and up to 1.7. Here k is in the reciprocal axes of the conventional cell."]}, "run_times": {"this_calculation": ["The learned potential PET-MAD, first guess at the structure, which DFT may not use (33 atoms): 16 s on 4 vCPUs (AMD EPYC).", "VASP, r²SCAN single point (33 atoms, 3×3×3 k-mesh, spin-polarised, light settings): 15 min on 4 vCPUs (Intel Xeon).", "The learned potential PET-OMat, finite-difference Hessian to precondition DFT's relaxation, 2 runs (33 atoms): 8 to 10 s each on 4 vCPUs (AMD EPYC).", "VASP, r²SCAN relaxation, 2 runs (33 atoms): 8.9 min (3×3×3 k-mesh, 4 steps) and 16 min (4×4×4 k-mesh, 3 steps) on 16 vCPUs (AMD EPYC).", "VASP, r²SCAN single point with band energies (33 atoms, 3×3×3 k-mesh, bands at 71 k-points): 21 min on 16 vCPUs (Intel Xeon).", "Together these used 13 vCPU-hours."]}}